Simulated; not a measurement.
{"formula": "Er3FeSi3", "space_group": "C2/m", "property": "electric field gradients and quadrupole couplings", "method": {"name": "r²SCAN", "program": "our DFT code", "known_error": "In our tests on 74 crystals, none a known magnet or with a U, 83 quadrupole couplings lay typically 10% from the measured ones, but small ones can be far off, and in four salts with nearly degenerate d orbitals Fe's Mössbauer splittings were mostly 1.6 to 3 times too large."}, "notes": ["The gradients are for atoms at rest. Vzz is the tensor's principal value of largest size. A site's number counts its element's sites in the structure's order.", "The gradients are those of the magnetic state, whose order, uneven filling of the orbitals or slight distortion can give a site a gradient or an asymmetry that the structure's symmetry forbids. Where it makes a site's atoms differ, the largest is given.", "In our tests on five metals of lanthanides with 4f in the core, each relaxed in both codes, our DFT code's and VASP's gradients at atoms other than the lanthanide and Pt differed by up to a quarter, and small ones and their asymmetries by more.", "The remaining notes are on the crystal's structure and ground state.", "Er is calculated as trivalent, with its 4f electrons held in the core, so their moment and levels are left out. Its PAW file is pslibrary's, regenerated with an added f projector that was set by agreement with VASP.", "r²SCAN puts the magnetic metals Cr, Fe and Co too low in energy beside many of their compounds, so one that has been made can seem unstable, most of all where that element is among its competing phases.", "r²SCAN can give a metal moments that are too large, or that the real one lacks, and can choose the wrong order."], "caution": "Some of these results are doubtful; see the notes after them.", "values": {"sites": {"Er1": {"Vzz_1e21_V_per_m2": null}, "Er2": {"Vzz_1e21_V_per_m2": null}, "Er3": {"Vzz_1e21_V_per_m2": null}, "Fe": {"Vzz_1e21_V_per_m2": -2.76, "asymmetry": 0.59, "Vzz_axis": "at 80° to its shortest bond (to Si)"}, "Si1": {"Vzz_1e21_V_per_m2": 3.49, "asymmetry": 0.41}, "Si2": {"Vzz_1e21_V_per_m2": -2.82, "asymmetry": 0.35}, "Si3": {"Vzz_1e21_V_per_m2": 3.06, "asymmetry": 0.25}}}, "structure": {"cell": {"a": 10.381, "b": 4.15, "c": 13.434, "beta": 110.8}, "sites": [["Er", "4i", 0.0256, 0, 0.3785], ["Er", "4i", 0.1016, 0, 0.9209], ["Er", "4i", 0.2476, 0, 0.2276], ["Fe", "4i", 0.2548, 0, 0.59], ["Si", "4i", 0.3615, 0, 0.4567], ["Si", "4i", 0.3861, 0, 0.9247], ["Si", "4i", 0.4505, 0, 0.7627]], "relaxed_in": "r²SCAN", "starting_structure": "a calculated one from the Materials Project"}, "ground_state": {"method": "r²SCAN", "program": "our DFT code", "energy_above_hull_meV_per_atom": 3, "magnetic_order_without_4f_moments": "antiferromagnetic"}, "notes_on_the_results": {"notes": ["In 10²¹ V/m², Vzz comes out as −4.2 (asymmetry 0.10) at Er1, −3.83 (asymmetry 0.75) at Er2 and −4.52 (asymmetry 0.14) at Er3. That isn't given as a value, since the 4f electrons are frozen as a round shell, which leaves out their own gradient.", "By Löwdin's projections, Fe's d orbitals hold 6.81 electrons, and dxy + dx²−y² − (dxz + dyz)/2 − dz² is −0.10, with z along the axis of Vzz. These counts move charge from anions to cations, so they compare only between sites with like neighbours, and to about 0.03 electron. A positive imbalance makes Vzz more positive, but uneven p orbitals, which aren't counted, often outweigh it.", "At Si1, Si2 and Si3, a coarser mesh of k-points may change the gradient by up to a quarter, or by 0.04 × 10²¹ V/m² where it is small.", "The remaining notes are on the crystal's structure and ground state.", "In its magnetic order, a distortion shifts atoms by up to 0.02 Å, which is averaged out in the structure that is given."]}, "run_times": {"this_property": ["Our DFT code, r²SCAN single point with electric field gradients, 2 runs (28 atoms, spin-polarised): 2.2 min (120 k-points) and 2.8 min (192 k-points) on 16 vCPUs (AMD EPYC).", "Our DFT code, r²SCAN single point (28 atoms, 192 k-points, spin-polarised): 3.9 min on 16 vCPUs (AMD EPYC).", "Together these used 2.4 vCPU-hours."]}}